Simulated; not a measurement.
{"formula": "Ag6AlSb", "space_group": "P4/mmm", "property": "Mössbauer parameters", "of": {"nucleus": "121Sb"}, "method": {"name": "r²SCAN", "program": "dft", "known_error": "In our tests its isomer shifts missed 16 measured ones by 0.5 mm/s on average, and its quadrupole couplings missed 83 measured ones of various elements, three of them Sb's, by 10% in the median."}, "notes": ["The parameters are for atoms at rest. Velocities are for the γ ray of 37.13 keV. The coupling is eQVzz, for the ground level's tabulated quadrupole moment Q of −543 mb (Stone, IAEA, INDC(NDS)-0833, 2021).", "The isomer shift is against InSb, from the density at the nucleus by a straight line that is fitted to the measured shifts of 16 sites. In our tests that line put InSb itself at +0.47 mm/s, and not at zero. How well it ranks similar crystals hasn't been tested.", "Spin–orbit coupling is left out, which can move the gradients at and beside Sb. In our tests it moved some heavy elements' by next to nothing, and Bi's in Bi₂Se₃ by over half."], "structure": {"cell": {"a": 4.131, "c": 8.447}, "sites": [["Ag", "1a", 0, 0, 0], ["Ag", "1b", 0, 0, 0.5], ["Ag", "4i", 0, 0.5, 0.2332], ["Al", "1c", 0.5, 0.5, 0], ["Sb", "1d", 0.5, 0.5, 0.5]], "relaxed_in": "r²SCAN", "starting_structure": "a calculated one from the Alexandria database"}, "values": {"sites": {"Sb": {"isomer_shift_mm_per_s": -1.29, "quadrupole_coupling_mm_per_s": -1.79, "Vzz_1e21_V_per_m2": 4.08, "asymmetry": 0, "Vzz_axis": "along c"}}}, "ground_state": {"method": "r²SCAN", "program": "dft", "energy_above_hull_meV_per_atom": 84, "magnetic_order": "none"}, "notes_on_the_results": {"notes": ["By Löwdin's projections, Sb's valence shell holds 1.81 s and 3.94 p electrons, of which the p orbital along the axis of Vzz holds 1.30 electrons, and the two across it 1.32 each on average. These counts move charge from anions to cations, so they compare only between sites with like neighbours, and to about 0.03 electron. In our tests an imbalance of under 0.2 electron followed the gradient poorly. In a few test crystals an s electron was worth about −19 mm/s of shift, and a p electron +1."]}, "run_times": {"this_property": ["r²SCAN single point with electric field gradients (8 atoms, 2,700 k-points): 14 s on 16 vCPUs (AMD EPYC).", "r²SCAN single point with electric field gradients (8 atoms, 1,210 k-points): 24 s on 4 vCPUs (AMD EPYC).", "r²SCAN single point (8 atoms, 576 k-points): 22 s on 4 vCPUs (AMD EPYC).", "Together these used 6.8 vCPU-minutes."]}}